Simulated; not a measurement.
{"property": "hyperfine couplings of a paramagnetic defect, as ESR and ENDOR would see them", "host": "wurtzite GaN", "formula": "GaN", "defect": "O on a site of N next to a vacancy of N", "symbol": "O_N–v_N", "charge": 1, "spin_S": "1/2", "method": "Every coupling is calculated by DFT, and not measured, in the plane-wave PAW program VASP 6.6.1 (a patched build), with the tensors as in Szász, Hornos, Marsman and Gali (Phys. Rev. B 88, 075202). Each is under its method's name: the screened hybrid HSE06; DD-PBE0, an unscreened hybrid with a share of 1/ε∞ = 0.184 of exact exchange (with ε∞ from r²SCAN in our DFT code); the meta-GGA r²SCAN; or the GGA PBEsol. With less exact exchange a trapped carrier tends to spread further. The cell has 156 sites, on r²SCAN's lattice from our DFT code, with one mean-value k-point, a cutoff of 405 eV and the PAW files Ga_d_GW, N and O. The starting structure and the spin came from an earlier search over sites, shapes and spins, in r²SCAN and HSE06 in our DFT code. HSE06 relaxed it at that spin, aiming at forces under 0.05 eV/Å. Each method was then made self-consistent at that one structure and spin, from HSE06's orbitals. To show the one k-point's error, which is probably smaller in the hybrids, PBEsol was also run on a 2×2×2 Monkhorst–Pack mesh. The contact term includes VASP's perturbative term for the core's polarisation at N and O, which VASP finds with a GGA's potential in every method. It leaves out the frozen core's polarisation at Ga. The calculation is scalar-relativistic, with no spin–orbit coupling, and so has no g shift and no orbital term. It has no vibrations either. Nuclear spins, moments and abundances are from EasySpin's table, after Stone (IAEA INDC(NDS)-0658 and 0650).", "lab_check": "For nuclei other than transition-metal guests' own, the method passed its check against 73 measured couplings of 45 centres: HSE06's median error in a coupling's size was 7%, with 65 within 30%. DD-PBE0's was 7%, r²SCAN's 10% and PBEsol's 19%. HSE06's median error in 16 measured quadrupole couplings' sizes was 8%, and 58 of 71 centres had the point group of their source's model. Signs weren't checked, and many of the measured values were read from abstracts or from others' tables. Another 8 measured centres have no finished calculation.", "known_error": "In tests in HSE06 on a few centres, the largest coupling of the atom with the most spin changed by up to 7% in a cell twice as large (5 centres, in SiC, AlN, Si₃N₄ and HfO₂), by up to 3% with a higher cutoff and finer grids (9 centres), and by under 1% when relaxed further (10). In the first two of those tests, weaker couplings changed by up to 11% and 6%. All of those were at the Γ point. For five more centres in smaller cells of InGaZnO₄, In₂O₃ and ZnO, three of them at a mean-value point, the higher cutoff and finer grids changed none by over 4%. In narrower gaps the spin reaches further, and the errors are larger: for Se⁺ in Si, in PBEsol, 512 sites on a mesh changed the nearest Si's coupling by about 20%, and a weaker one by over a factor of two. Each PAW file was tested on a few small radicals or free ions, against all-electron X2C in PySCF in the same functional, with the coupling's operator by our own code. Each isotope below has VASP's error in a for the worst test with s-like spin, and for the worst with pure p or d spin, whose a comes from polarisation alone, where there was such a test. Those errors are percentages of the all-electron HSE06 value, and a positive one lies on the side away from zero. With p or d spin, much of r²SCAN's and PBEsol's difference from HSE06 in a is this error in the core's treatment, so b and the atoms' spins compare the functionals more fairly. The field gradients weren't tested in that way. Quadrupole couplings of B, Zn, Ga, Ge and In may be somewhat off. Searching 61 defects again, with three times the random moves, found a lower state at 7 of their 183 stable charges (4%).", "definitions": "Couplings are for H = S·A·I, with the state's whole spin S, and include the sign of the isotope's magnetic moment. The isotropic part a is the contact term. The axial part b is half of the dipolar principal value of largest size, so an axial tensor has a + 2b along its axis and a − b across it. At g = 2, 28.0 MHz splits a line by 1 mT. Vzz is the electric field gradient's principal value of largest size, and η is |Vxx − Vyy|/|Vzz|. In the methods other than HSE06, b and Vzz are from the principal values whose axes lie nearest to HSE06's. An atom's spin is the net spin, in electrons, of all the space that is nearer to it than to any other atom, so a vacancy's is shared among its neighbours. The parts by angular momentum are those within its PAW sphere, which misses much of a diffuse orbital and can take in some of a neighbour's. Places are in Å from the defect's middle. They and the axes are in the Cartesian frame of the primitive cell below. A small v is a vacancy.", "structure_in_HSE06": {"in_words": "One O lies on a 4-fold site of N, with 4 Ga at 1.97 to 2.10 Å. A 4-fold site of N is empty, 3.34 Å from the O.", "atoms_as_element_x_y_z_spin": ["O 0.00 0.98 -1.35 0.07", "Ga 0.00 -0.92 -0.47 0.22", "Ga 0.00 0.81 1.87 0.05", "Ga -1.53 -1.95 2.04 0.15", "Ga 1.53 -1.95 2.04 0.15", "Ga 0.00 0.88 -3.32 0.01", "Ga -1.66 1.83 -0.61 0.01", "Ga 1.66 1.83 -0.61 0.01"]}, "spin_on_all_atoms_by_element": {"HSE06": {"Ga": 0.64, "N": 0.28, "O": 0.07}, "DD-PBE0": {"Ga": 0.64, "N": 0.29, "O": 0.07}, "r²SCAN": {"Ga": 0.63, "N": 0.3, "O": 0.07}, "PBEsol": {"Ga": 0.61, "N": 0.32, "O": 0.07}, "PBEsol on the mesh": {"Ga": 0.61, "N": 0.32, "O": 0.07}}, "isotopes": {"¹⁷O": {"I": "5/2", "γ/2π_MHz/T": -5.774, "Q_barn": -0.0256, "natural_abundance_percent": 0.038, "tests_on_radicals": {"with s-like spin": {"all_electron_a_in_HSE06_MHz": -275, "VASP's_error_percent": {"HSE06": 3, "r²SCAN": 15, "PBEsol": 6}}, "with pure p spin": {"all_electron_a_in_HSE06_MHz": -58.8, "VASP's_error_percent": {"HSE06": 5, "r²SCAN": 69, "PBEsol": 19}}, "VASP's_error_in_b_in_HSE06_percent": 2}}, "⁶⁹Ga": {"I": "3/2", "γ/2π_MHz/T": 10.248, "Q_barn": 0.171, "natural_abundance_percent": 60.108, "tests_on_radicals": {"with s-like spin": {"all_electron_a_in_HSE06_MHz": 1783, "VASP's_error_percent": {"HSE06": -1, "r²SCAN": -3, "PBEsol": 0}}, "with pure p spin": {"all_electron_a_in_HSE06_MHz": -310, "VASP's_error_percent": {"HSE06": 22, "r²SCAN": 31, "PBEsol": 5}}, "VASP's_error_in_b_in_HSE06_percent": -2}}, "¹⁴N": {"I": "1", "γ/2π_MHz/T": 3.078, "Q_barn": 0.02044, "natural_abundance_percent": 99.632, "tests_on_radicals": {"with s-like spin": {"all_electron_a_in_HSE06_MHz": 127, "VASP's_error_percent": {"HSE06": 2, "r²SCAN": 13, "PBEsol": 5}}, "with pure p spin": {"all_electron_a_in_HSE06_MHz": 26.2, "VASP's_error_percent": {"HSE06": 6, "r²SCAN": 67, "PBEsol": 22}}, "VASP's_error_in_b_in_HSE06_percent": 3}}}, "about_the_shells": "No symmetry was imposed on the runs. The approximate point group has those of the crystal's operations that keep the nearby atoms within 0.07 Å (0.2 Å in a flexible network, if its bonds match), and the main spins and their couplings within 15%, in HSE06 or on a mesh if one was run. Spins and tensors are averaged over it, since the supercell and its k-point often have less symmetry than the defect. Where they split like nuclei by more than that, the group found is too low. A shell is the nuclei of one element that lie about as far from the defect's middle and whose principal values match within about 5% of the largest, by symmetry or by chance. Its values are their mean, and its place, neighbours and axis are those of one of them. Only the defect's own atoms, those with the most spin and the most strongly coupled are given, and none that lies nearly as close to the defect's image in the next cell. The values are for one frozen structure, whose spin can be gathered on fewer atoms than ESR finds. A real centre that hops or tunnels between like distortions shows their average, and one on another of the host's sites may differ.", "approximate_point_group": "Cs", "shells": [{"nucleus": "¹⁷O", "count": 1, "role": "the defect's own", "place_Å": "0.00 0.98 -1.35", "from_the_nearest_atom_with_the_most_spin_Å": 2.1, "neighbours": "4 Ga at 1.97 to 2.10 Å", "spin_on_each_atom": {"HSE06": 0.071, "DD-PBE0": 0.071, "r²SCAN": 0.071, "PBEsol": 0.071, "PBEsol on the mesh": 0.072}, "spin_in_its_sphere_in_HSE06": {"s": 0.012, "p": 0.042}, "isotropic_a_MHz": {"HSE06": -108, "DD-PBE0": -108, "r²SCAN": -105, "PBEsol": -111, "PBEsol on the mesh": -115}, "core's_part_of_a_in_HSE06_MHz": 5.42, "axial_b_MHz": {"HSE06": -8.7, "DD-PBE0": -8.63, "r²SCAN": -8.69, "PBEsol": -7.87, "PBEsol on the mesh": -7.97}, "principal_values_in_HSE06_MHz": [-125, -99.3, -99.1], "axis_of_b_in_HSE06": "0.00 -0.70 0.72", "quadrupole_coupling_eQVzz/h_MHz": {"HSE06": 1.27, "DD-PBE0": 1.25, "r²SCAN": 1.19, "PBEsol": 1.14, "PBEsol on the mesh": 1.2}, "η_in_HSE06": 0.03}, {"nucleus": "⁶⁹Ga", "count": 1, "role": "the one with the most spin in HSE06", "place_Å": "0.00 -0.92 -0.47", "neighbours": "2 N at 1.96 Å and 1 O at 2.10 Å", "spin_on_each_atom": {"HSE06": 0.223, "DD-PBE0": 0.216, "r²SCAN": 0.216, "PBEsol": 0.195, "PBEsol on the mesh": 0.202}, "spin_in_its_sphere_in_HSE06": {"s": 0.09, "p": 0.062, "d": 0.002}, "isotropic_a_MHz": {"HSE06": 1791, "DD-PBE0": 1762, "r²SCAN": 1813, "PBEsol": 1615, "PBEsol on the mesh": 1714}, "axial_b_MHz": {"HSE06": 41.5, "DD-PBE0": 40.1, "r²SCAN": 41.8, "PBEsol": 34.2, "PBEsol on the mesh": 34.8}, "principal_values_in_HSE06_MHz": [1874, 1754, 1746], "axis_of_b_in_HSE06": "0.00 0.73 0.68", "quadrupole_coupling_eQVzz/h_MHz": {"HSE06": 49.0, "DD-PBE0": 48.3, "r²SCAN": 47.4, "PBEsol": 45.0, "PBEsol on the mesh": 45.3}, "η_in_HSE06": 0.05}, {"nucleus": "⁶⁹Ga", "count": 2, "place_Å": "-1.53 -1.95 2.04", "from_the_nearest_atom_with_the_most_spin_Å": 3.12, "neighbours": "3 N at 1.94 to 1.97 Å", "spin_on_each_atom": {"HSE06": 0.149, "DD-PBE0": 0.145, "r²SCAN": 0.147, "PBEsol": 0.133, "PBEsol on the mesh": 0.131}, "spin_in_its_sphere_in_HSE06": {"s": 0.033, "p": 0.047, "d": 0.006}, "isotropic_a_MHz": {"HSE06": 627, "DD-PBE0": 626, "r²SCAN": 667, "PBEsol": 613, "PBEsol on the mesh": 597}, "axial_b_MHz": {"HSE06": 31.7, "DD-PBE0": 31.2, "r²SCAN": 32.5, "PBEsol": 28.0, "PBEsol on the mesh": 27.8}, "principal_values_in_HSE06_MHz": [690, 596, 594], "axis_of_b_in_HSE06": "0.95 0.28 -0.16", "quadrupole_coupling_eQVzz/h_MHz": {"HSE06": 35.5, "DD-PBE0": 35.5, "r²SCAN": 34.2, "PBEsol": 35.6, "PBEsol on the mesh": 35.6}, "η_in_HSE06": 0.29}, {"nucleus": "⁶⁹Ga", "count": 1, "place_Å": "0.00 0.81 1.87", "from_the_nearest_atom_with_the_most_spin_Å": 2.91, "neighbours": "3 N at 1.94 to 1.98 Å", "spin_on_each_atom": {"HSE06": 0.053, "DD-PBE0": 0.054, "r²SCAN": 0.048, "PBEsol": 0.057, "PBEsol on the mesh": 0.054}, "spin_in_its_sphere_in_HSE06": {"s": 0.002, "p": 0.007, "d": 0.01}, "isotropic_a_MHz": {"PBEsol": 95.9, "PBEsol on the mesh": 62.3}, "axial_b_MHz": {"HSE06": 13.4, "DD-PBE0": 13.1, "r²SCAN": 13.8, "PBEsol": 11.8, "PBEsol on the mesh": 11.1}, "principal_values_in_HSE06_MHz": [66.0, 29.0, 22.7], "axis_of_b_in_HSE06": "0.00 0.39 0.92", "quadrupole_coupling_eQVzz/h_MHz": {"HSE06": 33.6, "DD-PBE0": 33.5, "r²SCAN": 32.1, "PBEsol": 33.0, "PBEsol on the mesh": 33.1}, "η_in_HSE06": 0.23}, {"nucleus": "¹⁴N", "count": 2, "place_Å": "1.60 -1.91 3.98", "from_the_nearest_atom_with_the_most_spin_Å": 4.83, "neighbours": "4 Ga at 1.94 Å", "spin_on_each_atom": {"HSE06": 0.041, "DD-PBE0": 0.041, "r²SCAN": 0.043, "PBEsol": 0.039, "PBEsol on the mesh": 0.039}, "spin_in_its_sphere_in_HSE06": {"s": 0.006, "p": 0.025}, "isotropic_a_MHz": {"HSE06": 16.4, "DD-PBE0": 16.2, "r²SCAN": 17.7, "PBEsol": 15.2, "PBEsol on the mesh": 15.7}, "core's_part_of_a_in_HSE06_MHz": -1.61, "axial_b_MHz": {"HSE06": 1.89, "DD-PBE0": 1.89, "r²SCAN": 2.0, "PBEsol": 1.74, "PBEsol on the mesh": 1.71}, "principal_values_in_HSE06_MHz": [20.1, 14.5, 14.4], "axis_of_b_in_HSE06": "0.49 -0.13 0.86", "quadrupole_coupling_eQVzz/h_MHz": {"HSE06": 0.36, "DD-PBE0": 0.37, "r²SCAN": 0.37, "PBEsol": 0.38, "PBEsol on the mesh": 0.38}, "η_in_HSE06": 0.4}, {"nucleus": "¹⁴N", "count": 2, "place_Å": "1.59 -3.76 1.35", "from_the_nearest_atom_with_the_most_spin_Å": 3.73, "neighbours": "4 Ga at 1.94 to 1.95 Å", "spin_on_each_atom": {"HSE06": 0.032, "DD-PBE0": 0.032, "r²SCAN": 0.033, "PBEsol": 0.03, "PBEsol on the mesh": 0.03}, "spin_in_its_sphere_in_HSE06": {"s": 0.004, "p": 0.018}, "isotropic_a_MHz": {"HSE06": 13.1, "DD-PBE0": 13.0, "r²SCAN": 14.2, "PBEsol": 13.0, "PBEsol on the mesh": 11.1}, "core's_part_of_a_in_HSE06_MHz": -1.17, "axial_b_MHz": {"HSE06": 1.44, "DD-PBE0": 1.43, "r²SCAN": 1.51, "PBEsol": 1.29, "PBEsol on the mesh": 1.34}, "principal_values_in_HSE06_MHz": [16.0, 11.7, 11.6], "axis_of_b_in_HSE06": "-0.53 0.81 0.26", "quadrupole_coupling_eQVzz/h_MHz": {"HSE06": 0.38, "DD-PBE0": 0.39, "r²SCAN": 0.39, "PBEsol": 0.4, "PBEsol on the mesh": 0.4}, "η_in_HSE06": 0.53}, {"nucleus": "¹⁴N", "count": 2, "place_Å": "1.59 1.77 1.32", "from_the_nearest_atom_with_the_most_spin_Å": 3.61, "neighbours": "4 Ga at 1.93 to 1.97 Å", "spin_on_each_atom": {"HSE06": 0.025, "DD-PBE0": 0.025, "r²SCAN": 0.025, "PBEsol": 0.025, "PBEsol on the mesh": 0.025}, "spin_in_its_sphere_in_HSE06": {"s": 0.004, "p": 0.013}, "isotropic_a_MHz": {"HSE06": 13.0, "DD-PBE0": 13.2, "r²SCAN": 13.8, "PBEsol": 14.2, "PBEsol on the mesh": 12.4}, "core's_part_of_a_in_HSE06_MHz": -0.76, "axial_b_MHz": {"HSE06": 1.1, "DD-PBE0": 1.09, "r²SCAN": 1.14, "PBEsol": 1.01, "PBEsol on the mesh": 1.03}, "principal_values_in_HSE06_MHz": [15.2, 12.0, 11.9], "axis_of_b_in_HSE06": "0.66 0.65 0.38", "quadrupole_coupling_eQVzz/h_MHz": {"HSE06": -0.45, "DD-PBE0": -0.45, "r²SCAN": -0.45, "PBEsol": -0.43, "PBEsol on the mesh": -0.44}, "η_in_HSE06": 0.42}, {"nucleus": "¹⁴N", "count": 2, "place_Å": "-1.55 -1.87 -1.21", "from_the_nearest_atom_with_the_most_spin_Å": 1.96, "neighbours": "4 Ga at 1.94 to 1.97 Å", "spin_on_each_atom": {"HSE06": 0.022, "DD-PBE0": 0.022, "r²SCAN": 0.023, "PBEsol": 0.023, "PBEsol on the mesh": 0.024}, "spin_in_its_sphere_in_HSE06": {"s": 0.003, "p": 0.013}, "isotropic_a_MHz": {"HSE06": 8.37, "DD-PBE0": 8.45, "r²SCAN": 8.89, "PBEsol": 8.34, "PBEsol on the mesh": 10.4}, "core's_part_of_a_in_HSE06_MHz": -0.87, "axial_b_MHz": {"HSE06": 1.09, "DD-PBE0": 1.11, "r²SCAN": 1.16, "PBEsol": 1.09, "PBEsol on the mesh": 1.08}, "principal_values_in_HSE06_MHz": [10.6, 7.3, 7.27], "axis_of_b_in_HSE06": "0.48 0.75 0.45", "quadrupole_coupling_eQVzz/h_MHz": {"HSE06": 0.7, "DD-PBE0": 0.69, "r²SCAN": 0.7, "PBEsol": 0.67, "PBEsol on the mesh": 0.67}, "η_in_HSE06": 0.57}], "agreement_between_methods": {"about": "Each is against HSE06. The overlap is 1 − Σ|s − s′|/Σ(|s| + |s′|) over all atoms, and is 1 where their spins are the same. The counts and the mean are over the shells above that have a principal value of 5 MHz or more in HSE06, and the mean is of the changes' sizes, in the principal value whose axis lies nearest to that of HSE06's largest.", "DD-PBE0": {"overlap_of_the_atoms'_spins": 0.99, "shells_with_the_same_sign_of_a": "8 of 8", "same_strongest_shell": true, "mean_change_in_the_largest_principal_value_percent": 3}, "r²SCAN": {"overlap_of_the_atoms'_spins": 0.98, "shells_with_the_same_sign_of_a": "8 of 8", "same_strongest_shell": true, "mean_change_in_the_largest_principal_value_percent": 9}, "PBEsol": {"overlap_of_the_atoms'_spins": 0.94, "shells_with_the_same_sign_of_a": "8 of 8", "same_strongest_shell": true, "mean_change_in_the_largest_principal_value_percent": 14}}, "host_crystal": {"space_group": "P6_3mc", "primitive_cell_Å": ["3.1839 0.0000 0.0000", "-1.5920 2.7574 0.0000", "0.0000 0.0000 5.1846"], "supercell_matrix": [[3, -1, 1], [-2, -3, 2], [1, -2, -2]], "nearest_image_Å": 12.6}, "run_times": ["a rough start in PBEsol or PBEsol+U, an HSE06 relaxation, and the couplings in HSE06 and then in the three other methods, and in PBEsol on a mesh, in VASP (155 atoms): 11,028 s on 32 vCPUs (AMD EPYC)."]}